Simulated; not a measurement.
{"formula": "Ba2BiTaO6", "space_group": "R-3", "property": "refractive index and optical absorption", "method": {"name": "r²SCAN with spin–orbit coupling, by independent particles, with the shift that would give HSE06's gap without the coupling, and without excitons, local fields or phonons", "program": "dft", "known_error": "In our tests it missed 15 measured gaps of compounds of Tl, Pb or Bi by 0.4 eV on average, mostly too low, and eight refractive indices were 4% too high."}, "notes": ["Each transition is smeared by 0.1 eV, which limits how well an onset is placed.", "The onsets share the error of HSE06's gap. In our tests on 25 oxides of early transition metals to which it gave 2 to 4 eV, HSE06 missed the measured gap, mostly an edge of absorption, by 0.4 eV on average, and was usually too wide.", "The remaining notes are on the crystal's structure and ground state.", "With spin–orbit coupling a gap in r²SCAN is usually too narrow, so it needn't be nearer the real one than the gap without."], "structure": {"cell": {"a": 6.094, "c": 14.717}, "sites": [["Ba", "6c", 0, 0, 0.2511], ["Bi", "3a", 0, 0, 0], ["Ta", "3b", 0, 0, 0.5], ["O", "18f", 0.03, 0.4618, 0.2445]], "relaxed_in": "r²SCAN", "starting_structure": "a calculated one from the Materials Project"}, "values": {"refractive_index_at_long_wavelengths": 2.24, "electronic_permittivity": 5.02, "refractive_index_at_589_nm": 2.34, "refractive_index_at_589_nm_by_polarisation": {"across c": 2.35, "along c": 2.33}, "birefringence_at_long_wavelengths": 0.021, "birefringence_at_589_nm": 0.017, "abbe_number": 14, "onset_of_direct_absorption_at_1_per_μm_eV": 3.06, "onset_above_band_gap_eV": 0.03, "onset_of_direct_absorption_at_10_per_μm_eV": 3.6, "direct_absorption_at_589_nm_per_μm": 0, "efficiency_of_an_ideal_solar_cell_0.5_μm_thick_by_direct_absorption_percent": 3.7}, "ground_state": {"method": "r²SCAN", "program": "dft", "energy_above_hull_meV_per_atom": 10, "magnetic_order": "none"}, "notes_on_the_results": {"notes": ["Every transition is moved up by 0.71 eV, which without the coupling would make the least direct gap 3.65 eV, as in HSE06. The coupling narrows r²SCAN's least direct gap by 0.59 eV, to 2.35 eV, which the shift makes 3.06 eV. It narrows r²SCAN's band gap by 0.59 eV, and the same change turns the 3.62 eV in HSE06 into 3.03 eV.", "The polarisations' onsets lie close together: their spread, from where one reaches 1 per μm to where all do, is 0.01 eV.", "Up to 10 eV, the mean ε₂, smoothed, has peaks of 2.4 at 3.9 eV, 4.9 at 5.2 eV, 7.6 at 6.7 eV and 4.8 at 9.4 eV.", "Sunlight (AM1.5G) offers 1.7 mA/cm² above the band gap of 3.03 eV, of which a film 500 nm thick on a mirror, with no reflection at its front, absorbs 1.5. With only the radiative loss of a perfect absorber with that gap, a film's efficiency would be 3.7%.", "Without the coupling, by the same functional and shift, absorption would reach 1 per μm at 3.67 eV, which is 0.05 eV above its band gap of 3.62 eV; the index at 589 nm would be 2.27; the Abbe number would be 21.5; a film's efficiency would be 0.6%.", "The remaining notes are on the crystal's structure and ground state.", "Without spin–orbit coupling, a wide gap in r²SCAN of an oxide of Bi is typically within about 10% of the measured edge of absorption."]}, "run_times": {"this_property": ["r²SCAN single point (10 atoms, 4×4×4 k-mesh): 5 s on 4 vCPUs (AMD EPYC).", "HSE06 single point with band energies (10 atoms, 4×4×4 k-mesh, bands at 2 k-points): 15 s on 16 vCPUs (AMD EPYC).", "r²SCAN+SOC single point with band energies (10 atoms, 4×4×4 k-mesh, with a search for the band edges over many further k-points): 6 s on 16 vCPUs (AMD EPYC).", "r²SCAN+SOC single point with independent-particle optics (10 atoms, 4×4×4 k-mesh, 16×16×16 k-mesh for the optics, 98 empty bands): 23 min on 16 vCPUs (AMD EPYC).", "r²SCAN single point with independent-particle optics (10 atoms, 4×4×4 k-mesh, 16×16×16 k-mesh for the optics, 49 empty bands): 78 s on 16 vCPUs (AMD EPYC).", "r²SCAN single point with independent-particle optics (10 atoms, 5×5×5 k-mesh, 49 empty bands): 3.4 min on 4 vCPUs (AMD EPYC).", "Together these used 6.9 vCPU-hours."]}}